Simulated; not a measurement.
{"series": "AlN with n Gd on cation sites, in a cell of 48 formula units, as a film at +3% strain", "what_changes": "the number n", "about": "These values are gathered from the members' own records, and the series may have further members that aren't given here. A pair of members is compared in the methods that have both. The methods disagree on it if two put it in opposite orders, each by more than any stated margin, and it's otherwise too close to tell if one is within that margin. Signs are counted likewise. A percentage is null where the mean size is within the margin. Agreement between methods doesn't show that they're right.", "quantities": [{"quantity": "the wurtzite phase's gap, in eV", "methods_and_checks": ["DFT, from structures that the learned potential PET-MAD proposed. Each semilocal functional has its own relaxations, and any other method is a single point on those of r²SCAN+rVV10. A film is a bulk cell, strained from its own composition's stress-free wurtzite phase. The gap counts a defect's level. The nearest checks against measurements follow. The HSE06 gap, against AlScN, AlBN, AlYN and ZnMgO films: 12% off on 13 values (mark 10%); the changes are 39% off; 7 of 8 go the right way. This missed our marks."], "members": [{"member": "n = 0 (Al48N48)", "r²SCAN+rVV10": 4.26, "r²SCAN": 4.27, "PBEsol": 3.51, "LDA": 3.8, "HSE06": 4.99, "G₀W₀@r²SCAN": 5.73}, {"member": "n = 4 (Al44Gd4N48)", "r²SCAN+rVV10": 3.84, "r²SCAN": 3.86, "PBEsol": 3.15, "LDA": 3.39, "HSE06": 4.55}, {"member": "n = 8 (Al40Gd8N48)", "r²SCAN+rVV10": 3.47, "r²SCAN": 3.49, "PBEsol": 2.86, "LDA": 3.02, "HSE06": 4.19}, {"member": "n = 16 (Al32Gd16N48)", "r²SCAN+rVV10": 2.68, "r²SCAN": 2.72, "PBEsol": 2.28, "LDA": 2.24, "HSE06": 3.44}], "agreement": {"margin": 0.03, "all methods": {"on_each_member's_sign": {"agree": 4, "disagree": 0}, "on_each_pair's_order": {"agree": 6, "disagree": 0}}, "r²SCAN against r²SCAN+rVV10": {"on_each_member's_sign": {"agree": 4, "disagree": 0}, "on_each_pair's_order": {"agree": 6, "disagree": 0}, "mean_difference": 0.0225, "mean_absolute_difference_as_percent_of_the_mean_size": 0.6, "mean_absolute_difference_in_changes_between_members_as_percent_of_their_mean_size": 1.8}, "PBEsol against r²SCAN+rVV10": {"on_each_member's_sign": {"agree": 4, "disagree": 0}, "on_each_pair's_order": {"agree": 6, "disagree": 0}, "mean_difference": -0.613, "mean_absolute_difference_as_percent_of_the_mean_size": 17.2, "mean_absolute_difference_in_changes_between_members_as_percent_of_their_mean_size": 22.1}, "LDA against r²SCAN+rVV10": {"on_each_member's_sign": {"agree": 4, "disagree": 0}, "on_each_pair's_order": {"agree": 6, "disagree": 0}, "mean_difference": -0.45, "mean_absolute_difference_as_percent_of_the_mean_size": 12.6, "mean_absolute_difference_in_changes_between_members_as_percent_of_their_mean_size": 1.2}, "HSE06 against r²SCAN+rVV10": {"on_each_member's_sign": {"agree": 4, "disagree": 0}, "on_each_pair's_order": {"agree": 6, "disagree": 0}, "mean_difference": 0.73, "mean_absolute_difference_as_percent_of_the_mean_size": 20.5, "mean_absolute_difference_in_changes_between_members_as_percent_of_their_mean_size": 3.1}}}, {"quantity": "the barrier to uniform reversal by the layered hexagonal structure, in meV per formula unit", "methods_and_checks": ["DFT, from structures that the learned potential PET-MAD proposed. Each semilocal functional has its own relaxations, and any other method is a single point on those of r²SCAN+rVV10. A film is a bulk cell, strained from its own composition's stress-free wurtzite phase. A barrier is its top over the starting state, so it leaves out the larger climb from any lower structure on the way. Barriers have no measured values. The nearest checks against measurements follow, for r²SCAN+rVV10. The steepest slope of a uniform reversal's energy against its polarisation, in stress-free cells, against alloy films' coercive fields: 4.0 times as large on 9 values (mark 50%). This missed our marks. In clamped AlScN it's 6 times. Films switch by nuclei and moving walls. That slope's relative changes, against those of coercive fields: the changes are 39% off; 12 of 14 go the right way. This met our marks."], "members": [{"member": "n = 0 (Al48N48)", "r²SCAN+rVV10": 212.6, "r²SCAN": 221.2, "PBEsol": 183.5, "LDA": 182.8, "HSE06": 211.9, "RPA@r²SCAN": 219.0}, {"member": "n = 4 (Al44Gd4N48)", "r²SCAN+rVV10": 225.9, "r²SCAN": 233.6, "PBEsol": 189.6, "LDA": 190.4, "HSE06": 225.2}, {"member": "n = 8 (Al40Gd8N48)", "r²SCAN+rVV10": 256.8, "r²SCAN": 262.3, "PBEsol": 214.8, "LDA": 218.9, "HSE06": 255.7}, {"member": "n = 16 (Al32Gd16N48)", "r²SCAN+rVV10": 235.9, "r²SCAN": 236.7, "PBEsol": 201.2, "LDA": 207.2, "HSE06": 235.1}], "agreement": {"margin": 2.0, "all methods": {"on_each_member's_sign": {"agree": 4, "disagree": 0}, "on_each_pair's_order": {"agree": 6, "disagree": 0}}, "r²SCAN against r²SCAN+rVV10": {"on_each_member's_sign": {"agree": 4, "disagree": 0}, "on_each_pair's_order": {"agree": 6, "disagree": 0}, "mean_difference": 5.65, "mean_absolute_difference_as_percent_of_the_mean_size": 2.4, "mean_absolute_difference_in_changes_between_members_as_percent_of_their_mean_size": 18.0}, "PBEsol against r²SCAN+rVV10": {"on_each_member's_sign": {"agree": 4, "disagree": 0}, "on_each_pair's_order": {"agree": 6, "disagree": 0}, "mean_difference": -35.5, "mean_absolute_difference_as_percent_of_the_mean_size": 15.3, "mean_absolute_difference_in_changes_between_members_as_percent_of_their_mean_size": 28.3}, "LDA against r²SCAN+rVV10": {"on_each_member's_sign": {"agree": 4, "disagree": 0}, "on_each_pair's_order": {"agree": 6, "disagree": 0}, "mean_difference": -33.0, "mean_absolute_difference_as_percent_of_the_mean_size": 14.2, "mean_absolute_difference_in_changes_between_members_as_percent_of_their_mean_size": 23.4}, "HSE06 against r²SCAN+rVV10": {"on_each_member's_sign": {"agree": 4, "disagree": 0}, "on_each_pair's_order": {"agree": 6, "disagree": 0}, "mean_difference": -0.825, "mean_absolute_difference_as_percent_of_the_mean_size": 0.4, "mean_absolute_difference_in_changes_between_members_as_percent_of_their_mean_size": 0.9}}}, {"quantity": "the barrier on the lowest free path found, in meV per formula unit", "methods_and_checks": ["DFT, from structures that the learned potential PET-MAD proposed. Each semilocal functional has its own relaxations, and any other method is a single point on those of r²SCAN+rVV10. A film is a bulk cell, strained from its own composition's stress-free wurtzite phase. A barrier is its top over the starting state, so it leaves out the larger climb from any lower structure on the way. On a free path the rows of atoms needn't reverse in step, so its barrier depends on the cell's size. The main method is r²SCAN+rVV10. The other methods have only the saddle that is highest in the main one. Barriers have no measured values. The nearest checks against measurements follow, for r²SCAN+rVV10. The steepest slope of a uniform reversal's energy against its polarisation, in stress-free cells, against alloy films' coercive fields: 4.0 times as large on 9 values (mark 50%). This missed our marks. In clamped AlScN it's 6 times. Films switch by nuclei and moving walls. That slope's relative changes, against those of coercive fields: the changes are 39% off; 12 of 14 go the right way. This met our marks."], "members": [{"member": "n = 0 (Al48N48)", "r²SCAN+rVV10": 81.3, "r²SCAN": 78.8, "PBEsol": 78.1, "LDA": 80.9, "HSE06": 79.1}, {"member": "n = 4 (Al44Gd4N48)", "r²SCAN+rVV10": 62.0, "r²SCAN": 59.5, "PBEsol": 59.9, "LDA": 62.1, "HSE06": 59.4}, {"member": "n = 8 (Al40Gd8N48)", "r²SCAN+rVV10": 53.7, "r²SCAN": 50.8, "PBEsol": 52.5, "LDA": 54.7, "HSE06": 50.1}, {"member": "n = 16 (Al32Gd16N48)", "r²SCAN+rVV10": 32.4, "r²SCAN": 27.9, "PBEsol": 34.0, "LDA": 36.9, "HSE06": 25.2}], "agreement": {"margin": 2.0, "all methods": {"on_each_member's_sign": {"agree": 4, "disagree": 0}, "on_each_pair's_order": {"agree": 6, "disagree": 0}}, "r²SCAN against r²SCAN+rVV10": {"on_each_member's_sign": {"agree": 4, "disagree": 0}, "on_each_pair's_order": {"agree": 6, "disagree": 0}, "mean_difference": -3.1, "mean_absolute_difference_as_percent_of_the_mean_size": 5.4, "mean_absolute_difference_in_changes_between_members_as_percent_of_their_mean_size": 4.1}, "PBEsol against r²SCAN+rVV10": {"on_each_member's_sign": {"agree": 4, "disagree": 0}, "on_each_pair's_order": {"agree": 6, "disagree": 0}, "mean_difference": -1.23, "mean_absolute_difference_as_percent_of_the_mean_size": 3.5, "mean_absolute_difference_in_changes_between_members_as_percent_of_their_mean_size": 9.9}, "LDA against r²SCAN+rVV10": {"on_each_member's_sign": {"agree": 4, "disagree": 0}, "on_each_pair's_order": {"agree": 6, "disagree": 0}, "mean_difference": 1.3, "mean_absolute_difference_as_percent_of_the_mean_size": 2.6, "mean_absolute_difference_in_changes_between_members_as_percent_of_their_mean_size": 10.1}, "HSE06 against r²SCAN+rVV10": {"on_each_member's_sign": {"agree": 4, "disagree": 0}, "on_each_pair's_order": {"agree": 6, "disagree": 0}, "mean_difference": -3.9, "mean_absolute_difference_as_percent_of_the_mean_size": 6.8, "mean_absolute_difference_in_changes_between_members_as_percent_of_their_mean_size": 10.3}}}, {"quantity": "the polarisation that reverses by the layered hexagonal structure, in μC/cm²", "methods_and_checks": ["DFT, from structures that the learned potential PET-MAD proposed. Each semilocal functional has its own relaxations, and any other method is a single point on those of r²SCAN+rVV10. A film is a bulk cell, strained from its own composition's stress-free wurtzite phase. The nearest checks against measurements follow, for r²SCAN+rVV10. The polarisation, against the remanent one of AlScN, AlBN, AlYN, AlGdN, GaScN and ZnMgO films: 7% off on 15 values (mark 10%); the changes are 37% off; 6 of 6 go the right way. This met our marks."], "members": [{"member": "n = 0 (Al48N48)", "r²SCAN+rVV10": 121.0, "r²SCAN": 120.8, "PBEsol": 119.1, "LDA": 120.9}, {"member": "n = 4 (Al44Gd4N48)", "r²SCAN+rVV10": 112.7, "r²SCAN": 112.9, "PBEsol": 110.7, "LDA": 112.1}, {"member": "n = 8 (Al40Gd8N48)", "r²SCAN+rVV10": 106.6, "r²SCAN": 106.8, "PBEsol": 104.4, "LDA": 105.8}, {"member": "n = 16 (Al32Gd16N48)", "r²SCAN+rVV10": 92.6, "r²SCAN": 92.8, "PBEsol": 90.4, "LDA": 91.4}], "agreement": {"margin": 0.3, "all methods": {"on_each_member's_sign": {"agree": 4, "disagree": 0}, "on_each_pair's_order": {"agree": 6, "disagree": 0}}, "r²SCAN against r²SCAN+rVV10": {"on_each_member's_sign": {"agree": 4, "disagree": 0}, "on_each_pair's_order": {"agree": 6, "disagree": 0}, "mean_difference": 0.1, "mean_absolute_difference_as_percent_of_the_mean_size": 0.2, "mean_absolute_difference_in_changes_between_members_as_percent_of_their_mean_size": 1.3}, "PBEsol against r²SCAN+rVV10": {"on_each_member's_sign": {"agree": 4, "disagree": 0}, "on_each_pair's_order": {"agree": 6, "disagree": 0}, "mean_difference": -2.07, "mean_absolute_difference_as_percent_of_the_mean_size": 1.9, "mean_absolute_difference_in_changes_between_members_as_percent_of_their_mean_size": 1.2}, "LDA against r²SCAN+rVV10": {"on_each_member's_sign": {"agree": 4, "disagree": 0}, "on_each_pair's_order": {"agree": 6, "disagree": 0}, "mean_difference": -0.675, "mean_absolute_difference_as_percent_of_the_mean_size": 0.6, "mean_absolute_difference_in_changes_between_members_as_percent_of_their_mean_size": 3.8}}}]}